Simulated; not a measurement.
{"film": "amorphous In–Zn oxide (In:Zn = 1:5)", "defect": "one added H", "method": "Plane-wave PAW DFT in VASP 6.6.1, with the potentials In_d, Ga_d_GW, Zn, O and H, at 450 eV, in a periodic amorphous cell of about 72 metal atoms, made self-consistent at the one k-point (¼, ¼, ¼). Each run begins with a rough one in PBEsol, which in a charged cell gives a BRMIX warning, as it starts from neutral atoms. Every run is a single point at a structure that r²SCAN relaxed in our DFT code, in a cell that a learned potential had quenched. A defect's structure is a minimum from a search about one site. It needn't be the lowest there, nor its charge the stable one. The cell has one defect for about 100 O, and a uniform background cancels any charge. Its O are matched to the perfect film's by the least movement, which also names any vacant site, and a distance from the defect is from the nearest of that site and its H. r²SCAN and LAK are meta-GGAs, and HSE06 is a screened hybrid. A quadrupole coupling, as NMR sees it, is C_Q = eQV_zz/h, where V_zz is the largest principal value in size of the electric field gradient at the nucleus, with the atoms at rest and no spin. η is that tensor's asymmetry, from 0 to 1, and near 1 the sign of C_Q means little. Q is 2.85783 for ²H, −25.58 for ¹⁷O, 772 for ¹¹⁵In, 107 for ⁷¹Ga and 122 for ⁶⁷Zn, in mb (Pyykkö, Mol. Phys. 116, 1328, 2018), the last good to 8%. The cores are frozen, so their polarisation is left out. The atoms described are any H, any hydroxyl's O, the nearest metal to any H on metal and, where electrons are trapped, the nearby metal or pair of metals whose spheres gain most s electrons in r²SCAN. Beside an H, those must also match the metals that hold the electrons in our DFT code. If that leaves no O or no metal, the most changed one is added, which is that within 4 Å whose 1s level the defect moves most, up or down. In, Ga and Zn count as bonded to O within 2.65, 2.35 and 2.5 Å, and to H within 2.45, 2.2 and 2.25, and H to O within 1.3.", "film's_making": "The film is modelled by 6 cubic, periodic and stoichiometric cells of 150 atoms, with no surface and no hydrogen of their own. A learned potential cooled each from a melt, at 30 K/ps from 1,900 to 700 K, at no pressure. Most compositions were cooled more slowly, but those like this one then tend to crystallise. 2 more of this film's cells were dropped for beginning to crystallise. r²SCAN relaxed the cells to zero pressure, though a cube keeps a shear stress of about 1 GPa, and aged them: it put a vacancy (neutral, and +2) or a proton at each O, or a hydride beside each metal atom, relaxed, undid that and relaxed again, and kept any form that was over 0.04 eV lower with no O–O or metal–metal bond. A wider search can still find lower ones. A sputtered or ALD film isn't made so, and its structure may differ.", "known_errors": "Against PySCF's r²SCAN with all electrons in 11 small molecules, the gradients at In, Ga and Zn were on average 10 to 12% too small with the usual potentials, and 2 to 4% with semicore ones, which free the next s and p shells. With either they were about 4% too small at O, and 3% too large at H. In four cells of amorphous InGaZnO₄, semicore potentials raised In's by 10%, Ga's by 9% and Zn's by 4%. No value here is corrected for that. In five defects' cells with the usual potentials, a cutoff of 600 eV or four k-points moved an element's in r²SCAN by under 1% on average. No larger cell was tried, and no second code has repeated a film.", "lab_check": "Against seven measured couplings of Zn, Ga and O in crystalline oxides and hydroxides, r²SCAN's median miss was 20%, which misses our bar of 15%, LAK's 20% and HSE06's 18%. r²SCAN's were 20 to 26% too small at three Ga, 43% at the one Zn, and up to 17% too large at three O. With semicore potentials, which we tried afterwards, its median miss was 18%. We found none at In or H, or in a film.", "series": "Quadrupole couplings: added H atoms in amorphous In–Zn oxide (In:Zn = 1:5)", "cell": {"name": "cell 1, site 148", "atoms_with_no_defect": "In12 Zn60 O78", "side_Å": 12.31, "film's_density_g/cm³": 5.92}, "charge": "+1", "hydrogen_is": "a hydroxyl", "atoms_within_4_Å_of_the_defect_or_described_below,_by_their_numbers_in_this_cell,_xyz_in_Å": "H 150: 0.00 0.00 0.00; O 92: -0.35 0.77 -0.48; O 109: 0.54 -1.12 1.67; Zn 44: -1.30 -1.72 1.09; Zn 22: 0.35 2.45 0.42; Zn 52: 1.31 0.55 2.14; Zn 65: -0.02 0.90 -2.41; Zn 59: -2.39 1.18 -0.17; O 121: 1.59 -0.83 -1.99; O 122: -2.28 -0.08 1.45; Zn 57: -0.05 -2.14 -1.70; O 115: 2.24 1.63 0.57; Zn 14: 2.08 -1.97 0.79; In 5: 2.89 0.50 -1.05; O 119: 0.07 1.99 2.50; O 105: -1.78 -2.60 -0.58; O 146: -0.76 -0.76 -3.14; O 74: -1.60 3.05 0.19; O 148: 1.14 -3.25 -0.41; Zn 35: -1.71 1.01 2.97; O 88: 1.81 1.82 -2.79; O 137: 3.65 -1.05 0.15; O 136: -3.15 0.88 -2.06; Zn 62: -0.24 -1.61 3.55; O 80: -1.01 2.66 -2.69", "about_this_form": ["A wider search in r²SCAN has since found a lower form at this site and charge.", "The film doesn't go back once this defect is undone, so its changes include a lasting rearrangement."], "nuclei": [{"nucleus": "²H of atom 150", "is": "a hydroxyl's H", "neighbours_(and_how_many_O_each_metal_has)": "nearest O at 0.969 and 2.08 Å; its O has Zn at 1.97 Å (5 O), Zn at 2.03 Å (5 O), Zn at 2.10 Å (5 O)", "C_Q_MHz": {"r²SCAN": 0.281, "LAK": 0.281, "HSE06": 0.283}, "η": {"r²SCAN": 0.03, "LAK": 0.03, "HSE06": 0.03}}, {"nucleus": "¹⁷O of atom 92", "is": "a hydroxyl's O", "neighbours_(and_how_many_O_each_metal_has)": "Zn at 1.97 Å (5 O), Zn at 2.03 Å (5 O), Zn at 2.10 Å (5 O); H at 0.969 Å", "from_the_defect_Å": 0.97, "in_the_perfect_film": "Zn at 1.92 Å (4 O), Zn at 1.99 Å (5 O), Zn at 2.09 Å (5 O), Zn at 2.12 Å (5 O)", "moved_from_there_Å": 0.2, "in_the_perfect_film_in_r²SCAN": {"C_Q_MHz": -1.69, "η": 0.74}, "C_Q_MHz": {"r²SCAN": -6.66, "LAK": -6.97, "HSE06": -6.73}, "η": {"r²SCAN": 0.1, "LAK": 0.1, "HSE06": 0.09}}, {"nucleus": "⁶⁷Zn of atom 62", "is": "the most changed metal within 4 Å", "neighbours": "O at 1.93, 1.94, 1.95 and 2.09 Å; nearest metal Zn at 2.68 Å", "from_the_defect_Å": 3.91, "in_the_perfect_film": "O at 1.94, 1.95, 1.96 and 1.98 Å; nearest metal Zn at 2.84 Å", "moved_from_there_Å": 0.2, "in_the_perfect_film_in_r²SCAN": {"C_Q_MHz": 11.6, "η": 0.39}, "C_Q_MHz": {"r²SCAN": 16.8, "LAK": 17.1, "HSE06": 17.2}, "η": {"r²SCAN": 0.42, "LAK": 0.41, "HSE06": 0.44}}], "other_atoms_within_4_Å": {"columns": "the atom (and its neighbours), its distance from the defect in Å, C_Q in MHz in the perfect film in r²SCAN, the same here in r²SCAN, LAK and HSE06, and η here in r²SCAN", "rows": ["O 109 (Zn4) 2.08 -1.38 2.58 2.45 2.67 0.23", "Zn 44 (4 O, was 5 O) 2.41 16.6 18.7 19.0 18.9 0.10", "Zn 22 (5 O) 2.51 11.7 18.2 18.7 18.2 0.33", "Zn 52 (4 O) 2.56 26.6 28.9 29.5 29.6 0.11", "Zn 65 (5 O, was 4 O) 2.57 18.7 -12.6 -13.1 -13.4 0.44", "Zn 59 (5 O) 2.67 14.7 13.4 13.7 13.5 0.49", "O 121 (InZn3) 2.68 4.01 4.31 4.14 4.47 0.47", "O 122 (Zn4) 2.70 1.50 -1.33 -1.25 -1.32 0.33", "Zn 57 (5 O, was 4 O) 2.73 -14.7 14.0 14.4 14.0 0.20", "O 115 (In2Zn2) 2.83 3.40 3.75 3.57 3.93 0.19", "Zn 14 (4 O) 2.98 -11.3 -14.1 -14.3 -14.7 0.30", "In 5 (5 O) 3.12 103 -109 -109 -117 0.32", "O 119 (Zn4) 3.20 1.54 -2.02 -1.86 -2.08 0.94", "O 105 (InZn3) 3.20 -3.68 -2.79 -2.61 -2.95 0.79", "O 146 (Zn4) 3.31 -2.14 -2.23 -2.15 -2.30 0.68", "O 74 (InZn3) 3.45 2.69 2.09 2.03 2.17 0.81", "O 148 (Zn4) 3.47 -2.38 -0.92 0.94 -0.96 1.00", "Zn 35 (4 O) 3.57 8.2 9.0 9.1 9.4 0.58", "O 88 (In3Zn) 3.80 2.57 -2.51 -2.39 -2.70 0.97", "O 137 (InZn2) 3.80 3.89 3.56 3.28 3.76 0.58", "O 136 (InZn3) 3.87 -2.33 -1.51 -1.46 -1.49 0.56", "O 80 (InZn3, was In2Zn3) 3.92 -1.70 2.25 2.20 2.27 0.67"]}, "run_times": ["r²SCAN ground state, with core levels and field gradients, in VASP, 2 runs (150 to 151 atoms): 469 to 479 s each on 16 vCPUs (AMD EPYC).", "LAK ground state, with core levels and field gradients, in VASP (151 atoms): 367 s on 16 vCPUs (AMD EPYC).", "HSE06 ground state, with core levels and field gradients, in VASP (151 atoms): 3,468 s on 16 vCPUs (AMD EPYC)."]}